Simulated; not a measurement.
{"formula": "Sc3Ru3BP2", "space_group": "P-62m", "property": "electric field gradients and quadrupole couplings", "method": {"name": "r²SCAN", "program": "dft", "known_error": "In our tests on 74 crystals, 83 quadrupole couplings of various elements lay typically 10% from the measured ones, and within 25% four times in five, though small ones can be far off."}, "notes": ["The gradients are for atoms at rest. Vzz is the tensor's principal value of largest size. A coupling is the size of eQVzz/h, for the isotope's tabulated quadrupole moment Q (Stone, IAEA, INDC(NDS)-0833, 2021)."], "caution": "Some of these results are doubtful; see the notes after them.", "values": {"sites": {"Sc": {"Vzz_1e21_V_per_m2": -1.42, "asymmetry": 0.55, "isotope": "45Sc", "quadrupole_coupling_size_MHz": 7.54, "highest_NQR_line_MHz": 1.56}, "Ru": {"Vzz_1e21_V_per_m2": 5.31, "asymmetry": 0.7, "isotope": "101Ru", "quadrupole_coupling_size_MHz": 59.0, "highest_NQR_line_MHz": 16.4}, "B": {"Vzz_1e21_V_per_m2": -0.14, "asymmetry": 0.0, "Vzz_axis": "along c", "isotope": "11B", "quadrupole_coupling_size_MHz": 0.135, "highest_NQR_line_MHz": 0.068}, "P": {"Vzz_1e21_V_per_m2": -3.79, "asymmetry": 0.0}}}, "structure": {"cell": {"a": 6.57, "c": 3.394}, "sites": [["Sc", "3f", 0.3932, 0, 0], ["Ru", "3g", 0.7615, 0, 0.5], ["B", "1a", 0, 0, 0], ["P", "2d", "1/3", "2/3", 0.5]], "relaxed_in": "r²SCAN", "starting_structure": "a calculated one, made by putting other elements into a structure from the Materials Project or the Crystallography Open Database and relaxing it with the learned potential PET-OMat"}, "ground_state": {"method": "r²SCAN", "program": "dft", "energy_above_hull_meV_per_atom": 0, "magnetic_order": "none"}, "notes_on_the_results": {"notes": ["By Löwdin's projections, B's p orbital along the axis of Vzz holds 0.86 electrons, and the two across it 0.89 each on average. These counts move charge from anions to cations, so they compare only between sites with like neighbours, and to about 0.03 electron. In our tests an imbalance of under 0.2 electron followed the gradient poorly.", "At Sc, Ru and P, a coarser mesh of k-points may change the gradient by up to a quarter, or by 0.04 × 10²¹ V/m² where it is small."]}, "run_times": {"this_property": ["r²SCAN single point with electric field gradients (9 atoms, 4,056 k-points): 18 s on 16 vCPUs (Intel Xeon).", "r²SCAN single point with electric field gradients (9 atoms, 1,900 k-points): 36 s on 4 vCPUs (AMD EPYC).", "r²SCAN single point (9 atoms, 960 k-points): 23 s on 4 vCPUs (AMD EPYC).", "Together these used 8.7 vCPU-minutes."]}}